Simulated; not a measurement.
{"formula": "Sn", "space_group": "Fm-3m", "property": "lattice thermal conductivity", "of": {"temperature_K": 300}, "method": {"name": "harmonic phonons by finite displacements in r²SCAN", "program": "Our DFT code for the forces and phonopy 4.13 for the interpolation, with our own scripts for the force constants and sums", "known_error": "In our tests of r²SCAN, 11 of 136 crystals with a measured structure had an imaginary mode, and in 7 crystals whose lowest mode was at 20i to 73i cm⁻¹, VASP's lay within 9 cm⁻¹ of it."}, "notes": ["The electrons are smeared by 0.15 eV, which weakens any anomaly that comes from the Fermi surface.", "In a metal an imaginary mode can depend on the functional: in our test on a compound without moments, one of about 70i cm⁻¹ in r²SCAN was a real 75 in PBEsol.", "The k-points can move a metal's low modes far: in our tests a denser mesh raised one by half in one metal, and made a large imaginary one real in another.", "The values leave out spin–orbit coupling.", "The remaining notes are on the crystal's structure and ground state.", "r²SCAN puts grey tin, the reference for Sn, about 0.1 eV per atom too far below white tin, the metal (against the real difference in Mehl et al., arXiv:2010.07168). So a metal's formation energy can be about 0.1 eV too high for each Sn atom, as our fit to measured intermetallics also finds, with a wide scatter. That changes its energy above the hull only where elemental Sn is a competing phase."], "caution": "Some of these results are doubtful; see the notes after them.", "structure": {"cell": {"a": 4.781}, "sites": [["Sn", "4a", 0, 0, 0]], "relaxed_in": "r²SCAN", "starting_structure": "a calculated one from the Materials Project"}, "values": {"conductivity_W_per_m_K": null}, "ground_state": {"method": "r²SCAN", "program": "our DFT code", "energy_above_hull_meV_per_atom": 246, "magnetic_order": "none"}, "notes_on_the_results": {"notes": ["No conductivity was calculated, since the Boltzmann equation needs every phonon to be real.", "The imaginary modes weren't calculated again with more k-points, although too few can make one where the bands are steep.", "There are imaginary modes at 1 of the 11 wavevectors that were calculated. The lowest calculated mode is 47i cm⁻¹ at X. It moves the atoms mostly across the wavevector. So the crystal, as calculated, would distort at 0 K, unless zero-point motion prevents it. Heat can make such a structure stable, which harmonic phonons can't show.", "The remaining notes are on the crystal's structure and ground state.", "The crystal's relaxation began in space group Immm with 1 atom in the primitive cell, and ended within 0.03 Å of the higher symmetry of space group Fm-3m.", "Started from a learned potential's guess instead, DFT relaxes the crystal into another form, with space group I4/mmm and 27.22 Å³ per atom, which is 16 meV per atom lower.", "Another structure of this formula, a measured one (COD 9008568) in space group Fd-3m, lies 246 meV per atom below the crystal."]}, "run_times": {"this_property": ["Our DFT code, r²SCAN single point, 3 runs (1 atom, 8,192 k-points): 5 to 6 s each on 4 vCPUs (AMD EPYC), summing to 17 s.", "Our DFT code, r²SCAN single point, 11 runs: from 11 s (2 atoms, 4,096 k-points) to 53 s (8 atoms, 1,024 k-points) on 16 vCPUs (AMD EPYC), summing to 6.1 min.", "phonopy, phonon spectrum and thermal properties from given force constants (1 atom): 2 s on 4 vCPUs (AMD EPYC).", "phonopy, phonon density of states from given force constants (1 atom): 3 s on 4 vCPUs (AMD EPYC).", "Together these used 99 vCPU-minutes."]}}